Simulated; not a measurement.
{"formula": "Na2SO4", "space_group": "Fddd", "property": "relaxed structure and ground state", "method": {"name": "PBE+D3", "program": "dft", "in_general": "The crystal is relaxed with density functional theory in a plane-wave PAW code, using PBE+D3, with spin. That is PBE, a GGA functional, with the D3(BJ) correction for dispersion forces. DFT starts from a learned potential's guess (PET-MAD or PET-OMat) where that lies near the starting structure, and from the starting structure too where the guess goes far. A few collinear magnetic orders are tried wherever a moment survives, and the relaxation keeps the starting symmetry unless such an order lowers it. All this is at 0 K, for perfectly ordered crystals, without zero-point energy, spin–orbit coupling or a Hubbard U."}, "structure": {"origin_choice": 2, "cell": {"a": 5.867, "b": 9.767, "c": 12.33}, "sites": [["Na", "16f", 0.125, 0.4407, 0.125], ["S", "8a", 0.125, 0.125, 0.125], ["O", "32h", 0.0223, 0.2845, 0.4435]], "relaxed_in": "PBE+D3", "starting_structure": "a measured one from the Crystallography Open Database", "before_relaxation": {"space_group": "Fddd", "origin_choice": 2, "cell": {"a": 5.868, "b": 9.829, "c": 12.302}, "sites": [["Na", "16f", 0.125, 0.4416, 0.125], ["S", "8a", 0.125, 0.125, 0.125], ["O", "32h", 0.0207, 0.2862, 0.4428]]}}, "values": {"volume_Å3_per_atom": 12.62, "density_g_per_cm3": 2.67, "formation_energy_eV_per_atom": -1.881, "band_gap_eV": 5.19, "least_direct_gap_eV": 5.21, "magnetic_order": "none"}, "measured": ["Measured at an unlisted temperature: a = 5.868 Å, b = 9.829 Å and c = 12.302 Å (Hawthorne and Ferguson, The Canadian Mineralogist 13, 181, 1975; COD 9004092). The relaxed volume is 0.4% smaller. In the measured cell, the relaxed fractional coordinates put every atom within 0.03 Å of its measured place."], "notes_on_the_results": {"notes": ["Relaxed Na₂SO₄: space group Fddd, 14 atoms in the primitive cell, 12.62 Å³ per atom, 2.67 g/cm³", "Neighbours: Na has 6 O (2 at 2.33, 2 at 2.42 and 2 at 2.51 Å). S has 4 O at 1.50 Å. O has 1 S at 1.50 Å and 3 Na (1 at 2.33, 1 at 2.42 and 1 at 2.51 Å). The shortest Na–Na distance is 3.20 Å.", "Formation energy: −1.881 eV per atom, from bcc Na (space group Im-3m), orthorhombic S₈ (space group Fddd) and O₂ molecules.", "Magnetism: no moments survive from a start with parallel spins.", "Band gap (PBE+D3): 5.19 eV, indirect, from a point near k = (0, 0.33, 0) to Γ. At their nearest, the two edges' k-points lie 0.21 Å⁻¹ apart. The least direct gap is 5.21 eV, at Γ. Here k is in the reciprocal axes of the conventional cell."]}, "run_times": {"this_calculation": ["PBE+D3 single point, 2 runs (14 atoms): 3 s (245 k-points) and 4 s (63 k-points, spin-polarised) on 4 vCPUs (AMD EPYC).", "PBE+D3 relaxation (14 atoms, 63 k-points, 5 steps): 7 s on 4 vCPUs (AMD EPYC).", "PBE+D3 single point with band energies, 2 runs (14 atoms, 63 k-points): 2 s (bands at 18 k-points) and 5 s (bands at 72 k-points) on 4 vCPUs (AMD EPYC).", "s-dftd3, D3 dispersion energies at several volumes (14 atoms): 1 s on 4 vCPUs (AMD EPYC).", "Together these used 88 vCPU-seconds."]}}